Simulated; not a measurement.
{"formula": "Rb2MoIBr5", "space_group": "I4mm", "property": "refractive index and optical absorption", "method": {"name": "r²SCAN+U+rVV10 by independent particles, moved to HSE06's gap, without excitons, local fields, phonons or spin–orbit coupling", "program": "dft", "known_error": "We have no test on magnets, and in our tests on 54 other crystals with direct gaps over 1.2 eV, it missed the refractive index measured below the gap by 3% on average."}, "notes": ["In a magnet one shift for all transitions is crude, and those within an ion's own shell, which colour many such crystals, are missing. If p, d or f levels of I form a band edge, spin–orbit coupling mixes them, which can brighten a weak or forbidden transition, though not one that parity forbids, and can shrink the spread between polarisations.", "Spin–orbit coupling, which is left out, may change the gap and this spectrum.", "The onsets share the error of HSE06's gap. In our one test on a magnet of a 4d or 5d metal HSE06's gap was about 2 eV wider than the measured one, and in 44 magnetic insulators of 3d metals it missed by 0.7 eV on average.", "The remaining notes are on the crystal's structure and ground state.", "The ground state's two gaps alone don't show whether spin–orbit coupling has inverted the bands.", "r²SCAN+U+rVV10 can choose the wrong magnetic order, or give one to a crystal that really has none."], "caution": "The crystal's structure or ground state is in some doubt; see the notes after the results.", "structure": {"cell": {"a": 7.367, "c": 11.134}, "sites": [["Rb", "4b", 0, 0.5, 0], ["Mo", "2a", 0, 0, 0.2494], ["I", "2a", 0, 0, 0.4997], ["Br", "2a", 0, 0, 0.0149], ["Br", "8c", 0.2438, 0.2438, 0.2512]], "relaxed_in": "r²SCAN+U+rVV10 (U = 2.7 eV on Mo)", "starting_structure": "a calculated one from the Alexandria database"}, "values": {"refractive_index_at_long_wavelengths": 2.07, "electronic_permittivity": 4.3, "refractive_index_at_589_nm": 2.5, "refractive_index_at_589_nm_by_polarisation": {"across c": 2.7, "along c": 2.09}, "birefringence_at_long_wavelengths": 0.112, "birefringence_at_589_nm": 0.602, "abbe_number": null, "onset_of_direct_absorption_at_1_per_μm_eV": 1.81, "onset_above_band_gap_eV": 0.65, "onset_of_direct_absorption_at_10_per_μm_eV": 2.12, "direct_absorption_at_589_nm_per_μm": 8.2, "efficiency_of_an_ideal_solar_cell_0.5_μm_thick_by_direct_absorption_percent": 17.3}, "ground_state": {"method": "r²SCAN+U+rVV10", "program": "dft", "energy_above_hull_meV_per_atom": 65, "magnetic_order": "antiferromagnetic"}, "notes_on_the_results": {"notes": ["Every transition is moved up by 0.56 eV, which makes the least direct gap 1.15 eV, as in HSE06. That is also its band gap.", "The transition across r²SCAN+U+rVV10's least direct gap is forbidden or nearly so: its Kane energy 2|p|²/m is under 0.01 eV. The first transition at that point whose mean Kane energy is 1 eV or more lies 2.43 eV higher.", "Direct absorption that is under 1 per μm, but can still matter in a thick piece, begins at the least direct gap of 1.15 eV.", "Some polarisation reaches 1 per μm at 1.72 eV, and at 3.47 eV all of them do, a spread of 1.76 eV. By axis, it is first reached at 1.72 eV across c and 3.47 eV along c.", "Up to 8 eV, the mean ε₂, smoothed by 0.1 eV, has peaks of 2.2 at 2.2 eV, 3.6 at 4.3 eV, 2.5 at 6.1 eV and 2.5 at 6.7 eV.", "Light of 589 nm lies above the direct gap, so the index there is the real part of a complex one, which we haven't tested and which can change fast with the wavelength. The mean index doesn't rise from 656 nm to 486, where it is 2.34 and 1.89, so it has no Abbe number.", "Sunlight (AM1.5G) offers 42.2 mA/cm² above the band gap of 1.15 eV, of which a film 500 nm thick on a mirror, with no reflection at its front, absorbs 22.2. With only the radiative loss of a perfect absorber with that gap, a film's efficiency would be 17.3%.", "The remaining notes are on the crystal's structure and ground state.", "The gap in r²SCAN+U+rVV10 may be too narrow, but a U on Mo or W can also open a gap in a crystal that is really a metal."]}, "run_times": {"this_property": ["HSE06 single point with band energies (18 atoms, 18 k-points, bands at 4 k-points, spin-polarised): 89 s on 16 vCPUs (Intel Xeon).", "r²SCAN+U+rVV10 single point with independent-particle optics (18 atoms, 64 k-points, 198 bands, k·p interpolation between the k-points, spin-polarised): 89 s on 16 vCPUs (Intel Xeon).", "r²SCAN+U+rVV10 single point with independent-particle optics (18 atoms, 64 k-points, 1 k-point for the optics, 40 empty bands, spin-polarised): 32 s on 16 vCPUs (AMD EPYC).", "Together these used 56 vCPU-minutes."]}}